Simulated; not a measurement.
{"formula": "Mo2NiB2", "space_group": "P4/mbm", "property": "plasma frequency and Fermi velocity", "method": {"name": "r²SCAN", "program": "The DFT code and BoltzTraP2 26.3.1", "known_error": "In our tests on 28 metals, its plasma frequencies missed the measured ones by 13% in the median and were mostly too high, most of all in the magnets Fe and FeSn, at 1.7 and 2.6 times the measured."}, "notes": ["BoltzTraP2 interpolated the bands from 475 irreducible k-points. The sums over the Fermi surface are at 300 K, without spin–orbit coupling. The plasma frequency is Drude's, unscreened. All electrons are taken to have one mean free path λ, which isn't calculated. Correlations that make electrons heavier are left out."], "structure": {"cell": {"a": 5.673, "c": 3.192}, "sites": [["Mo", "4g", 0.1784, 0.6784, 0], ["Ni", "2b", 0, 0, 0.5], ["B", "4h", 0.3877, 0.8877, 0.5]], "relaxed_in": "r²SCAN", "starting_structure": "a calculated one from the Alexandria database"}, "values": {"plasma_frequency_eV": 4.24, "rms_fermi_velocity_1e5_m_per_s": 4.28, "resistivity_times_mean_free_path_1e-16_ohm_m2": 12.3, "lowest_plasma_frequency_eV": 3.95, "highest_plasma_frequency_eV": 4.37, "resistivity_times_mean_free_path_along_best_axis_1e-16_ohm_m2": 11.6, "resistivity_times_mean_free_path_along_worst_axis_1e-16_ohm_m2": 14.0}, "ground_state": {"method": "r²SCAN", "program": "dft", "energy_above_hull_meV_per_atom": 65, "magnetic_order": "none"}, "notes_on_the_results": {"notes": ["The plasma frequency is 4.37 eV in the ab plane and 3.95 along c, with a root mean square of 4.24. On their own k-mesh, these sums have 0.38 states per eV and atom at the Fermi level.", "The resistivity times λ is 11.6 × 10⁻¹⁶ Ω m² in the ab plane and 14.0 along c, with a harmonic mean of 12.3.", "The remaining notes are on the crystal's structure and ground state.", "The crystal lies 65 meV per atom above another structure of this formula, a measured one (COD 1510766) in space group Immm."]}, "run_times": {"this_property": ["r²SCAN single point with band energies (10 atoms, 400 k-points, bands at 84 k-points): 14 s on 4 vCPUs (Intel Xeon).", "r²SCAN single point with band energies, 4 runs (10 atoms, 400 k-points): from 7 s (bands at 200 k-points) to 17 s (bands at 320 k-points) on 16 vCPUs (Intel Xeon), summing to 46 s.", "BoltzTraP2, band interpolation and Boltzmann transport, 3 runs (10 atoms, 5 bands): from 5 s (84 irreducible k-points) to 7 s (475 irreducible k-points) on 4 vCPUs, summing to 18 s.", "Together these used 14 vCPU-minutes."]}}